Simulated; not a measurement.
{"formula": "Sr2Zn15Al2", "space_group": "R-3m", "property": "plasma frequency and Fermi velocity", "method": {"name": "r²SCAN", "program": "The DFT code and BoltzTraP2 26.3.1", "known_error": "In our tests on 28 metals, its plasma frequencies missed the measured ones by 13% in the median and were mostly too high, most of all in the magnets Fe and FeSn, at 1.7 and 2.6 times the measured."}, "notes": ["BoltzTraP2 interpolated the bands from 1353 irreducible k-points. The sums over the Fermi surface are at 300 K, without spin–orbit coupling. The plasma frequency is Drude's, unscreened. All electrons are taken to have one mean free path λ, which isn't calculated. Correlations that make electrons heavier are left out."], "values": {"plasma_frequency_eV": 4.21, "rms_fermi_velocity_1e5_m_per_s": 7.5, "resistivity_times_mean_free_path_1e-16_ohm_m2": 22.0, "lowest_plasma_frequency_eV": 4.15, "highest_plasma_frequency_eV": 4.32, "resistivity_times_mean_free_path_along_best_axis_1e-16_ohm_m2": 20.6, "resistivity_times_mean_free_path_along_worst_axis_1e-16_ohm_m2": 22.8}, "structure": {"cell": {"a": 9.093, "c": 13.234}, "sites": [["Sr", "6c", 0, 0, 0.3402], ["Zn", "9d", 0.5, 0, 0.5], ["Zn", "18f", 0.2916, 0, 0], ["Zn", "18h", 0.1649, 0.8351, 0.4897], ["Al", "6c", 0, 0, 0.0985]], "relaxed_in": "r²SCAN", "starting_structure": "a calculated one from the Alexandria database"}, "ground_state": {"method": "r²SCAN", "program": "dft", "energy_above_hull_meV_per_atom": 43, "magnetic_order": "none"}, "notes_on_the_results": {"notes": ["The plasma frequency is 4.15 eV in the ab plane and 4.32 along c, with a root mean square of 4.21. On their own k-mesh, these sums have 0.20 states per eV and atom at the Fermi level.", "The resistivity times λ is 22.8 × 10⁻¹⁶ Ω m² in the ab plane and 20.6 along c, with a harmonic mean of 22.0."]}, "run_times": {"this_property": ["r²SCAN single point with band energies, 9 runs (19 atoms, 175 k-points): from 12 s (bands at 35 k-points) to 1.7 min (bands at 1,353 k-points) on 16 vCPUs (AMD EPYC), summing to 7.0 min.", "BoltzTraP2, band interpolation and Boltzmann transport, 5 runs (19 atoms): from 4 s (6 bands, 35 irreducible k-points) to 14 s (7 bands, 1,353 irreducible k-points) on 4 vCPUs (Intel Xeon), summing to 37 s.", "Together these used 1.9 vCPU-hours."]}}